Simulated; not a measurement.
{"formula": "Hf2IrIn", "space_group": "P4/mmm", "property": "orbital make-up of the electronic states", "method": {"name": "r²SCAN, with Löwdin's projections of the states", "program": "our DFT code", "known_error": "In our tests on 61 crystals, our DFT code and VASP agreed within 0.05 eV on a centre and 1 point on a share nine times in ten, but another choice of orbitals often changes a share by 10 to 60% of itself, and typically moves a centre by 0.1 eV, or by 0.3 for an early metal's d and 0.7 for a metal's p."}, "notes": ["Our DFT code projects the states on free atoms' orbitals, made orthogonal by Löwdin's method, and our own script averages over energy, so counts and shares are approximate.", "A shell's centre is the mean energy of the middle 80% of its filled states, over all its element's atoms, and its marks are the means around their 10% and 90% points. Its count includes its share of the bonds, so a formally empty shell has one too.", "Energies are from the Fermi level, and states are counted down to −12 eV, or −17 for Hf 5d, In 5s and In 5p. A shell may have gaps between its marks, so its centre is a mean and needn't be a level. Weight in a distant band can pull a mark far out, and the centre too.", "Densities of states are of both spins, and are converged to about 5%, except beside narrow peaks and in dips. Those at the Fermi level are averaged over about 0.1 eV, so beside a steep edge they take in its tail.", "The rest of the states lies in shells that aren't named, such as most elements' outer s, or in no orbital, as between the atoms. Most metals' empty p shells aren't projected on, so their neighbours' counts and shares take in part of that weight.", "These states are calculated without spin–orbit coupling, which would split Hf 5d, In 5p and Ir 5d."], "caution": "The crystal's structure or ground state is in some doubt; see the notes after the results.", "structure": {"cell": {"a": 3.047, "c": 8.336}, "sites": [["Hf", "2g", 0, 0, 0.2181], ["Ir", "1c", 0.5, 0.5, 0], ["In", "1d", 0.5, 0.5, 0.5]], "relaxed_in": "r²SCAN", "starting_structure": "a calculated one from the Alexandria database"}, "values": {"filled_shells": {"Hf 5d": {"electrons_per_atom": 3.1, "centre_eV": -2.52, "lower_mark_eV": -5.4, "upper_mark_eV": -0.3}, "Ir 5d": {"electrons_per_atom": 7.8, "centre_eV": -3.58, "lower_mark_eV": -5.1, "upper_mark_eV": -1.9}, "In 5s": {"electrons_per_atom": 1.0, "centre_eV": -6.22, "lower_mark_eV": -8.9, "upper_mark_eV": -2.7}, "In 5p": {"electrons_per_atom": 2.4, "centre_eV": -3.03, "lower_mark_eV": -7.1, "upper_mark_eV": -0.8}}, "states_at_the_fermi_level_per_eV_per_atom": 0.58, "mean_states_per_eV_per_atom_in_ranges_from_the_fermi_level": {"−1.5 to 0 eV": 0.59, "−0.3 to 0 eV": 0.73, "0 to 0.3 eV": 0.52, "0 to 1.5 eV": 0.67}, "shares_at_the_fermi_level_percent": {"Hf 5d": 71, "Ir 5d": 12, "In 5p": 8, "In 5s": 1, "the rest": 8}, "states_at_the_fermi_level_per_eV_per_atom_of_its_element": {"Hf 5d": 0.82, "Ir 5d": 0.28, "In 5s": 0.025, "In 5p": 0.18}}, "ground_state": {"method": "r²SCAN", "program": "our DFT code", "energy_above_hull_meV_per_atom": 99, "magnetic_order": "antiferromagnetic"}, "notes_on_the_results": {"notes": ["Within 1.5 eV of the Fermi level the density of states, per eV and atom and averaged over about 0.1 eV, is highest (0.89) at −0.30 eV. Within 1.5 eV of the Fermi level it is lowest (0.38) at −0.95 eV.", "The remaining notes are on the crystal's structure and ground state.", "Only some starts reach its moments, and DFT often gives such a metal moments that the real one lacks, so this one's may not be real."]}, "run_times": {"this_property": ["Our DFT code, r²SCAN single point with density of states (8 atoms, 432 k-points, 1,936-point k-mesh for the density of states, spin-polarised): 37 s on 16 vCPUs (AMD EPYC)."]}}